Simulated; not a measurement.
{"title": "AsH₃(g) + CH₃* → AsH₂* + CH₄(g), at a surface Ga atom on GaP(110)", "sort": "exchange with a surface group", "process": "epitaxy on GaP from the vapour, or its doping, pretreatment or contamination", "equation": "AsH₃(g) + CH₃* → AsH₂* + CH₄(g)", "surface": "GaP(110): unreconstructed, and the face of cleavage rather than the usual one of growth. It is clean but for the reacting site. The site is two bonded surface atoms (Ga and P), of which the first bears CH₃ and the second H. The step takes place at the first of those two atoms. In the equation, * marks a group on the surface.", "molecules": ["arsine"], "series": [{"series": "exchange with a surface group, as the crystal changes (reaction: AsH₃(g) + CH₃* → AsH₂* + CH₄(g); face: (110); cover of the other sites: none; other atom's group: H)", "what_changes": "the crystal", "here": "GaP, at a surface Ga atom"}, {"series": "exchange with a surface group, as the face changes (reaction: AsH₃(g) + CH₃* → AsH₂* + CH₄(g); crystal: GaP; cover of the other sites: none; other atom's group: H; at a surface Ga atom)", "what_changes": "the face", "here": "(110)"}, {"series": "exchange with a surface group, as the reaction changes (crystal: GaP; face: (110); cover of the other sites: none; other atom's group: H; at a surface Ga atom)", "what_changes": "the reaction", "here": "AsH₃(g) + CH₃* → AsH₂* + CH₄(g)"}], "method": {"slab": "The slab has 5 atomic layers, and was built at the bulk's r²SCAN+rVV10 lattice constants. Its lowest layer is held, as is the underside's ending of H. The top's reconstruction and cover were chosen, and weren't tested against others. For this record DFT relaxed all but the 24 held atoms of the slab's 77 (Ga₃₀P₃₀CH₁₆), in a periodic cell of 11.53 by 10.87 Å at 90° (1.25 nm²) that is 25 Å high. Any DFT that went into making the slab beforehand, as for its lattice constants, was done in our DFT code, another plane-wave PAW code.", "dft": "Plane-wave PAW DFT in VASP 6.6.1, with a cutoff of 500 eV, a 2×2 mesh of k-points shifted from Γ by 0.5 and 0.5 of a step, Gaussian smearing of 0.02 eV and a dipole correction. Each gas is one molecule in a box, at the same cutoff. The PAW datasets are VASP's As_d, C_GW_new, Ga_d, H_GW and P_h, whose projectors are applied in real space on slabs. Structures were converged on r²SCAN+rVV10's own forces, to 0.03 eV/Å unless a doubt says otherwise, by our optimiser, in which a learned potential only chooses the next point. Each energy is then a single point from a fresh start, with its total moment held at a whole number. Where a closed shell on a slab had orbitals that polarise easily, or a narrow gap, a start with opposed moments was tried too, and a triplet if that won, if the gap was narrow or, in r²SCAN+rVV10, if one atom had filled and empty levels close together. A molecule with a small gap was tried at other total moments. Other methods began from r²SCAN+rVV10's moments, and on a slab kept an open shell's total. The lowest state is given, and that search can miss a lower one. The values in HSE06-D3(BJ), rev-vdW-DF2 and RPBE are such single points on r²SCAN+rVV10's structures, and not those methods' own minima or saddles. RPBE has no dispersion term, so can put a state that dispersion binds, as it does a large adsorbed molecule, far too high. Short launches in RPBE start each run, seed its spins, and print the charges of r²SCAN+rVV10's orbitals, which they then hold still. Their energies and forces, of which VASP can warn, aren't used.", "search": "Paths were searched with the potential PET-MAD (PET-MAD-S 1.6, learned from r²SCAN without spin), with D3(BJ) added. From 1 choice of reacting atoms it relaxed 124 poses with the bonds half made, tried to climb from 17 of them to saddles, and drove the bonds from 10 other starts, and found 16 paths, repeats included. 3 of the lowest paths were then tried in DFT. The record gives one that runs downhill from the gas if there is one, and otherwise the lowest, preferring those without side reactions. Each saddle has a negative curvature in DFT, and was followed down on both sides. A lower path, or another reaction altogether, may exist. Any barrier between the gas and the path's start wasn't searched for in DFT.", "zero_point_terms": "They are harmonic, from the vibrations of 13 atoms at and around the reacting bonds, with all the others held. Each is for r²SCAN+rVV10's own states, and needn't suit a method whose value is between others. DFT's are from central differences of 0.03 Å, which soften the turning of an X–H, so that a free H₂'s or HF's reads up to about 200i cm⁻¹. "}, "known_errors": ["This sort of step hasn't been checked against measurements. Where 17 of our saddles' energies from the gas were set against experiments, mostly for small molecules on silicon and metals, r²SCAN+rVV10 was off by 0.38 eV on average (70% of their mean size), and too low in 16. On the same structures the error was 0.30 eV (55%) in rev-vdW-DF2, 0.28 eV (51%) in RPBE. These checks, and any counts of repeated searches, are from calculations in our DFT code, another code. On our DFT code's structures for 81 cases, VASP's barriers and energies differed from that code's by a mean 0.016 eV in r²SCAN+rVV10 (1.4% of their mean size), by 0.009 eV or less in HSE06-D3(BJ) and RPBE (under 1%), and by 0.031 eV in rev-vdW-DF2 (3%). In the 38 quickest of 64 cases that were repeated whole, r²SCAN+rVV10's values differed by a median 0.013 eV (1%). But three of those searches ended with another path or site, and had values up to fourfold, or 1.5 eV, apart.", "In 94 random steps of this kind, a second search with two to four times the tries found a path more than 0.1 eV lower, or one with no barrier, in 6, where barriers averaged 1.0 eV. Six slower ones hadn't ended, and neither search can find a mechanism that wasn't among its routes.", "In our DFT code, a finer k-mesh moved barriers and reaction energies by under 0.01 eV on average (under 1%), and by 0.17 eV at most.", "Energies are electronic ones, extrapolated to no smearing, with no zero-point, thermal or entropy terms and no spin–orbit coupling. They hold for this slab and coverage, and the slab's size wasn't varied for this case."], "reacting_bonds": {"site_and_mechanism": "the molecule's H atom bonds to the surface group's C atom, and the rest of the molecule stays on the surface", "bonds_to_form": ["H79–C74"], "bonds_to_break": ["As78–H79", "Ga5–C74"], "pairs_that_the_search_drew_together": ["As78–Ga5"]}, "outcome": "One saddle was found on the path.", "values": [{"quantity": "barrier", "definition": "The energy of the saddle less that of the adsorbed complex. The path itself starts 0.04 eV above the latter, and no barrier between those two was calculated.", "eV": {"r²SCAN+rVV10": 1.01, "HSE06-D3(BJ)": 1.07, "rev-vdW-DF2": 1.01, "RPBE": 1.13}, "agreement": "The slab's 3 methods with dispersion span 0.06 eV, or 6% of r²SCAN+rVV10's value.", "zero_point_term_to_add_eV": {"r²SCAN+rVV10": -0.07}}, {"quantity": "saddle's energy from the gas", "definition": "The energy of the saddle less that of the reactants apart. It's negative where the saddle lies below the gas's level.", "eV": {"r²SCAN+rVV10": 0.2, "HSE06-D3(BJ)": 0.08, "rev-vdW-DF2": 0.34, "RPBE": 1.0}, "agreement": "The slab's 3 methods with dispersion agree on the sign, and span 0.26 eV, or 130% of r²SCAN+rVV10's value. RPBE, without dispersion, has the same sign as r²SCAN+rVV10.", "zero_point_term_to_add_eV": {"r²SCAN+rVV10": -0.01}}, {"quantity": "reverse barrier", "definition": "The energy of the saddle less that of the path's end.", "eV": {"r²SCAN+rVV10": 1.34, "HSE06-D3(BJ)": 1.35, "rev-vdW-DF2": 1.4, "RPBE": 1.64}, "agreement": "The slab's 3 methods with dispersion span 0.06 eV, or 4% of r²SCAN+rVV10's value.", "zero_point_term_to_add_eV": {"r²SCAN+rVV10": -0.1}}, {"quantity": "adsorption energy", "definition": "The energy of the adsorbed complex less that of the reactants apart. It's negative where the gas binds, before it reacts. Only places near the reacting sites were searched.", "eV": {"r²SCAN+rVV10": -0.81, "HSE06-D3(BJ)": -0.99, "rev-vdW-DF2": -0.67, "RPBE": -0.13}, "agreement": "The slab's 3 methods with dispersion agree on the sign, and span 0.32 eV, or 40% of r²SCAN+rVV10's value. RPBE, without dispersion, has the same sign as r²SCAN+rVV10.", "zero_point_term_to_add_eV": {"r²SCAN+rVV10": 0.06}}, {"quantity": "reaction energy", "definition": "The energy of the products apart less that of the reactants apart. It's negative where the step releases energy. The surface after was relaxed from this path's end, and may not be in its lowest form.", "eV": {"r²SCAN+rVV10": -0.9, "HSE06-D3(BJ)": -0.99, "rev-vdW-DF2": -0.87, "RPBE": -0.82}, "agreement": "The slab's 3 methods with dispersion agree on the sign, and span 0.12 eV, or 13% of r²SCAN+rVV10's value. RPBE, without dispersion, has the same sign as r²SCAN+rVV10.", "zero_point_term_to_add_eV": {"r²SCAN+rVV10": 0.07}}, {"quantity": "reaction energy before anything leaves", "definition": "The energy of the path's end less that of the reactants apart.", "eV": {"r²SCAN+rVV10": -1.14, "HSE06-D3(BJ)": -1.27, "rev-vdW-DF2": -1.06, "RPBE": -0.63}, "agreement": "The slab's 3 methods with dispersion agree on the sign, and span 0.21 eV, or 18% of r²SCAN+rVV10's value. RPBE, without dispersion, has the same sign as r²SCAN+rVV10.", "zero_point_term_to_add_eV": {"r²SCAN+rVV10": 0.09}}, {"quantity": "desorption energy of what leaves", "definition": "The energy of the products apart less that of the path's end. It includes the surface's relaxation afterwards, and no barrier to it was searched for.", "eV": {"r²SCAN+rVV10": 0.25, "HSE06-D3(BJ)": 0.28, "rev-vdW-DF2": 0.2, "RPBE": -0.18}, "agreement": "The slab's 3 methods with dispersion agree on the sign, and span 0.08 eV, or 32% of r²SCAN+rVV10's value. RPBE, without dispersion, has the opposite sign to r²SCAN+rVV10.", "zero_point_term_to_add_eV": {"r²SCAN+rVV10": -0.02}}], "rate_constants": {"about": "log₁₀ of rates in s⁻¹ over one saddle at one site, by harmonic transition-state theory. Each takes its method's energies, and r²SCAN+rVV10's quantum vibrations of the atoms that the zero-point terms cover, with those under 50 cm⁻¹ raised to that. The spread is that of the methods with dispersion. It isn't the whole error, since tunnelling, other paths, anharmonic motion and the other atoms' entropy are left out. None is given where a barrier is too low for the theory, or from a molecule that the method binds by under 3kT. They haven't been checked against measurements, and aren't rates of growth or etching.", "tables": [{"of": "From the gas over the saddle. It's for a free site and an ideal gas at 1 Torr, and holds while adsorbed molecules mostly desorb again. None is given where they would mostly fill the site.", "rates": [{"celsius": 400, "log10_per_second": {"r²SCAN+rVV10": -0.3, "HSE06-D3(BJ)": 0.6, "rev-vdW-DF2": -1.4, "RPBE": -6.3}, "spread_in_decades": 2.0}, {"celsius": 550, "log10_per_second": {"r²SCAN+rVV10": 0.0, "HSE06-D3(BJ)": 0.8, "rev-vdW-DF2": -0.8, "RPBE": -4.9}, "spread_in_decades": 1.6}, {"celsius": 700, "log10_per_second": {"r²SCAN+rVV10": 0.3, "HSE06-D3(BJ)": 0.9, "rev-vdW-DF2": -0.4, "RPBE": -3.8}, "spread_in_decades": 1.3}]}, {"of": "From the adsorbed complex over the saddle. The molecule can desorb instead, so this doesn't rank gases by how readily they react.", "rates": [{"celsius": 400, "log10_per_second": {"r²SCAN+rVV10": 4.6, "HSE06-D3(BJ)": 4.2, "rev-vdW-DF2": 4.6, "RPBE": null}, "spread_in_decades": 0.4}, {"celsius": 550, "log10_per_second": {"r²SCAN+rVV10": 5.9, "HSE06-D3(BJ)": 5.6, "rev-vdW-DF2": 5.9, "RPBE": null}, "spread_in_decades": 0.3}, {"celsius": 700, "log10_per_second": {"r²SCAN+rVV10": 6.8, "HSE06-D3(BJ)": 6.5, "rev-vdW-DF2": 6.8, "RPBE": null}, "spread_in_decades": 0.3}]}, {"of": "Backwards from the path's end over the saddle. The molecule can desorb instead, so this doesn't rank gases by how readily they react.", "rates": [{"celsius": 400, "log10_per_second": {"r²SCAN+rVV10": 0.5, "HSE06-D3(BJ)": 0.5, "rev-vdW-DF2": 0.0, "RPBE": null}, "spread_in_decades": 0.5}, {"celsius": 550, "log10_per_second": {"r²SCAN+rVV10": 2.1, "HSE06-D3(BJ)": 2.1, "rev-vdW-DF2": null, "RPBE": null}}, {"celsius": 700, "log10_per_second": {"r²SCAN+rVV10": null, "HSE06-D3(BJ)": 3.3, "rev-vdW-DF2": null, "RPBE": null}}]}]}, "notes": ["HSE06-D3(BJ)'s exact exchange is on VASP's coarser grid (PRECFOCK = Fast). "], "states": {"about": "All of these are r²SCAN+rVV10's, unless a key names another method. An atom's number is its place in the cell, and a bonded neighbour is any atom within about 1.3 times the sum of the covalent radii, which at a saddle can be a mere contact. Energies count from the surface before the step, with any arriving gas far away. An imaginary wavenumber is from DFT's curvature along a direction that the optimiser's model gave, so its size is roughly a lower limit. Stiff vibrations are the harmonic ones above 1300 cm⁻¹, of the atoms around the reacting bonds alone. A slab's gap and edges are those of the whole thin slab at its k-points, surface states and underside included, so they aren't the material's own. Those points omit Γ, so they can overstate even the slab's gap, and serve only to compare states. Where a molecule has no bound empty level, its LUMO is a state of its box. The dipole is the whole cell's, and is positive where its positive end is on top. Bader's charges are from VASP's smooth valence density, in basins that critic2 found, and in tests lay up to 0.23 e from those of our DFT code (about 6% of Si's, and 10% of H's). ", "in_order": [{"state": "the surface before the step", "is": "a minimum", "lengths_Å": {"Ga5–C74": 1.97}, "stiff_vibrations_per_cm": [1434, 1438, 2389, 3017, 3111, 3121], "bonded_neighbours_Å": {"Ga5": "C74 1.97, P3 2.36, P17 2.39, P2 2.46", "C74": "H75 1.09, H77 1.09, H76 1.09, Ga5 1.97"}, "bader_charges_e": {"Ga5": 0.99, "C74": -0.37}, "gap_eV": {"r²SCAN+rVV10": 1.9, "HSE06-D3(BJ)": 2.38}, "band_edges_from_the_vacuum_eV": {"r²SCAN+rVV10": {"highest_filled": -5.62, "lowest_empty": -3.71}, "HSE06-D3(BJ)": {"highest_filled": -5.88, "lowest_empty": -3.49}}, "dipole_e_Å": -0.14}, {"state": "the arriving gas", "is": "a molecule of AsH₃", "lengths_Å": {"As78–H79": 1.52}, "stiff_vibrations_per_cm": [2180, 2200, 2201], "bonded_neighbours_Å": {"As78": "H81 1.52, H80 1.52, H79 1.52", "H79": "As78 1.52"}, "bader_charges_e": {"As78": 0.73, "H79": -0.24}, "homo_lumo_gap_eV": {"r²SCAN+rVV10": 6.74, "HSE06-D3(BJ)": 6.83}}, {"state": "the adsorbed complex", "is": "a minimum off the path, the lowest that was found with the gas whole, which may lie at another site", "energy_eV": -0.81, "lengths_Å": {"As78–H79": 1.5, "As78–Ga4": 2.6, "As78–P1": 3.73}, "bonded_neighbours_Å": {"P1": "Ga4 2.31, Ga6 2.31, Ga13 2.36", "Ga4": "P1 2.31, P16 2.32, P2 2.36, As78 2.60", "As78": "H81 1.50, H79 1.50, H80 1.51, Ga4 2.60", "H79": "As78 1.50"}, "bader_charges_e": {"P1": -0.8, "Ga4": 0.83, "As78": 0.73, "H79": -0.16, "sum over the atoms from the gas": 0.17}, "gap_eV": {"r²SCAN+rVV10": 1.96, "HSE06-D3(BJ)": 2.44}, "dipole_e_Å": 0.26, "other_bonds_since_the_reactants": "Ga4–As78 formed"}, {"state": "the path's start", "is": "a minimum", "energy_eV": -0.77, "lengths_Å": {"H79–C74": 2.81, "As78–H79": 1.5, "Ga5–C74": 1.98, "As78–Ga5": 4.55}, "other_bonds_since_the_reactants": "Ga4–As78 formed"}, {"state": "the saddle", "is": "a saddle", "energy_eV": 0.2, "lengths_Å": {"H79–C74": 1.44, "As78–H79": 1.81, "Ga5–C74": 2.15, "As78–Ga5": 3.77}, "angles_deg": {"As78–H79–C74": 163, "Ga5–C74–H79": 78}, "imaginary_wavenumber_per_cm": 1127, "bonded_neighbours_Å": {"Ga5": "C74 2.15, P3 2.34, P17 2.36, P2 2.39", "C74": "H76 1.09, H75 1.10, H77 1.11, Ga5 2.15", "As78": "H81 1.50, H80 1.51, H79 1.81, Ga4 2.46", "H79": "As78 1.81"}, "bader_charges_e": {"Ga5": 0.98, "C74": -0.52, "As78": 0.3, "H79": 0.18}, "gap_eV": {"r²SCAN+rVV10": 2.0, "HSE06-D3(BJ)": 2.48}, "dipole_e_Å": 0.15, "other_bonds_since_the_reactants": "Ga4–As78 formed"}, {"state": "the path's end", "is": "a minimum", "energy_eV": -1.14, "lengths_Å": {"H79–C74": 1.09, "As78–H79": 3.12, "Ga5–C74": 3.05, "As78–Ga5": 5.05}, "bonded_neighbours_Å": {"Ga5": "P3 2.28, P17 2.30, P2 2.34", "C74": "H76 1.09, H75 1.09, H77 1.09, H79 1.09", "As78": "H81 1.52, H80 1.53, Ga4 2.45", "H79": "C74 1.09"}, "bader_charges_e": {"Ga5": 0.84, "C74": -0.03, "As78": 0.28, "H79": -0.04}, "gap_eV": {"r²SCAN+rVV10": 1.91, "HSE06-D3(BJ)": 2.39}, "dipole_e_Å": -0.14, "other_bonds_since_the_reactants": "Ga4–As78 formed"}, {"state": "the surface after the step", "is": "a minimum", "lengths_Å": {"As78–Ga5": 5.05}, "stiff_vibrations_per_cm": [2123, 2156, 2393], "bonded_neighbours_Å": {"Ga5": "P3 2.27, P17 2.30, P2 2.33", "As78": "H81 1.52, H80 1.53, Ga4 2.44"}, "bader_charges_e": {"Ga5": 0.81, "As78": 0.29}, "gap_eV": {"r²SCAN+rVV10": 1.87, "HSE06-D3(BJ)": 2.35}, "band_edges_from_the_vacuum_eV": {"r²SCAN+rVV10": {"highest_filled": -5.74, "lowest_empty": -3.87}, "HSE06-D3(BJ)": {"highest_filled": -5.99, "lowest_empty": -3.64}}, "dipole_e_Å": -0.24, "other_bonds_since_the_reactants": "Ga4–As78 formed"}, {"state": "the leaving gas", "is": "a molecule of CH₄", "lengths_Å": {"H79–C74": 1.09}, "bonded_neighbours_Å": {"C74": "H79 1.09, H75 1.09, H77 1.09, H76 1.09", "H79": "C74 1.09"}, "bader_charges_e": {"C74": 0.03, "H79": -0.04}, "homo_lumo_gap_eV": {"r²SCAN+rVV10": 9.68, "HSE06-D3(BJ)": 10.15}}]}, "structures": {"about": "Positions in Å of the reacting groups and the atoms that hold them, with the vacuum along +z. The slab is periodic in its plane, so two bonded atoms may be printed a cell apart. The minima and saddles are r²SCAN+rVV10's.", "the path's start": "P2 3.90 1.38 14.86; P3 7.69 1.09 15.16; Ga4 1.81 2.48 14.76; Ga5 5.95 2.67 15.09; P17 5.78 3.97 13.10; C74 5.91 3.70 16.77; H75 5.30 4.60 16.69; H76 5.54 3.07 17.58; H77 6.93 4.01 17.02; As78 1.97 3.79 17.00; H79 3.28 4.28 17.55; H80 1.54 2.92 18.15; H81 1.10 4.98 17.25", "the saddle": "P2 3.83 1.32 14.80; P3 7.66 1.12 15.18; Ga4 1.77 2.56 14.89; Ga5 5.85 2.58 14.96; P17 5.76 4.00 13.08; C74 5.98 3.77 16.75; H75 5.71 4.80 16.97; H76 6.04 3.17 17.67; H77 7.01 3.89 16.38; As78 2.77 3.66 16.84; H79 4.55 3.66 16.57; H80 2.50 2.65 17.94; H81 2.11 4.85 17.48", "the path's end": "P2 3.79 1.39 14.86; P3 7.71 1.10 15.18; Ga4 1.73 2.68 15.08; Ga5 5.90 2.36 14.59; P17 5.77 4.05 13.03; C74 5.80 3.82 17.26; H75 5.55 4.46 18.10; H76 6.00 2.81 17.62; H77 6.67 4.23 16.75; As78 1.86 3.98 17.15; H79 4.93 3.82 16.59; H80 2.24 2.69 17.89; H81 0.38 3.70 17.40"}, "run_times": ["relaxations with the learned potential PET-MAD and D3(BJ) (77 atoms): 30 s on 8 vCPUs (AMD EPYC).", "search for the step's paths with the learned potential PET-MAD and D3(BJ) (81 atoms): 1,151 s on 16 vCPUs (AMD EPYC).", "r²SCAN+rVV10 relaxation in VASP, with the learned potential PET-MAD choosing the steps, 5 runs (76 to 81 atoms): 780 to 1,278 s each on 32 vCPUs (AMD EPYC).", "r²SCAN+rVV10 single point in VASP, after a rough start in RPBE, 8 runs (76 to 81 atoms): 341 to 936 s each on 32 vCPUs (AMD EPYC).", "r²SCAN+rVV10 relaxation of a molecule in VASP, with the learned potential PET-MAD choosing the steps, 2 runs (4 to 5 atoms): 97 to 108 s each on 8 vCPUs (AMD EPYC).", "r²SCAN+rVV10 single point of a molecule in VASP, after a rough start in RPBE, 2 runs (4 to 5 atoms): 77 to 115 s each on 8 vCPUs (AMD EPYC).", "r²SCAN+rVV10 search for saddles and their ends in VASP, with the learned potential PET-MAD choosing the steps (81 atoms): 9,449 s on 32 vCPUs (AMD EPYC).", "rev-vdW-DF2 single point of a molecule in VASP, after a rough start in RPBE, 2 runs (4 to 5 atoms): 38 to 40 s each on 8 vCPUs (Intel Xeon).", "RPBE single point of a molecule in VASP, after a rough start in RPBE, 2 runs (4 to 5 atoms): 15 to 18 s each on 8 vCPUs (AMD EPYC, Intel Xeon).", "HSE06-D3(BJ) single point of a molecule in VASP, after a rough start in RPBE, 2 runs (4 to 5 atoms): 21 to 23 s each on 8 vCPUs (Intel Xeon).", "rev-vdW-DF2 single point in VASP, after a rough start in RPBE, 5 runs (76 to 81 atoms): 198 to 342 s each on 32 vCPUs (AMD EPYC, Intel Xeon).", "RPBE single point in VASP, after a rough start in RPBE, 5 runs (76 to 81 atoms): 167 to 228 s each on 32 vCPUs (AMD EPYC).", "HSE06-D3(BJ) single point in VASP, after a rough start in RPBE, 5 runs (76 to 81 atoms): 1,435 to 3,103 s each on 32 vCPUs (AMD EPYC).", "r²SCAN+rVV10 force constants by finite differences in VASP, 5 runs (76 to 81 atoms): 6,961 to 15,548 s each on 32 vCPUs (AMD EPYC, Intel Xeon).", "r²SCAN+rVV10 force constants by finite differences in VASP, 2 runs (4 to 5 atoms): 520 to 731 s each on 8 vCPUs (Intel Xeon)."]}